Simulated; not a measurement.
{"formula": "GaAl7N8", "space_group": "Cm", "property": "a dopant's or impurity's charge states, levels and formation energy", "of": {"defect": "Ni on Al's site", "site": ["Al", "2a", 0.5827, 0, 0.666]}, "series": ["Guests on Al's site in GaAl7N8 (Cm)", "Ni on Al's site in different crystals"], "results": {"r²SCAN": {"method": {"name": "r²SCAN supercell at one k-point, searched from several starting structures in PBEsol, corrected for its size, and set against HSE06's band edges, with the energies of the states that are stable or nearly so from a larger supercell of 128 atoms", "program": "VASP 6.6.1 for the supercells and the alignment of the band edges, and our DFT code for the host's permittivities, gap in HSE06 and competing phases, with our own scripts for the search, the relaxations and the size correction", "known_error": "As it's run here, against 45 measured levels of 3d metals on a site (19 in Si or Ge), this method was 0.21 eV off on average, or 17% of the gap (101% at worst), and mostly too high, where guessing mid-gap is 24% off. Any that it didn't find in the gap (8) count as at its edge. That missed our pass mark, since it often mistook the change from one guest to another. As it's run here, 30 levels of 3d metals were 0.19 eV from measured ones on average, or 22% of their mean depth, and mostly too high. Any that it didn't find in the gap (1) count as at its edge. The tests of the method as it's run here weren't blind: the calculation, and our rules for which values count, were refined after results on those cases had been seen, though nothing was fitted to them. With earlier builds and no larger supercell, a blind test passed our mark on 28 levels of Ti to Cu, nearly all in tetrahedral semiconductors, whose depths were 0.18 eV from measured ones on average (21% of the mean depth), though both in gaps of over 3.5 eV were 0.8 eV too high. Formation energies were checked only for 8 interstitial 3d metals in Si, and were 0.43 eV (16%) from measured ones on average, and mostly too low.", "formation_energies": "They are VASP's, all lowered by 0.10 eV, which is our DFT code's difference from it on single points at a charge of −1, each with its own elements. That is because VASP's PAW files here are lighter."}, "values": {"host_band_gap_in_HSE06_eV": 5.23, "stable_charges": [2, 1, 0, -1, -2], "transition_levels": [{"charges": "+2/+1", "above_valence_band_eV": 0.07, "below_conduction_band_eV": 5.15}, {"charges": "+1/0", "above_valence_band_eV": 0.68, "below_conduction_band_eV": 4.55}, {"charges": "0/-1", "above_valence_band_eV": 2.54, "below_conduction_band_eV": 2.68}, {"charges": "-1/-2", "above_valence_band_eV": 4.72, "below_conduction_band_eV": 0.51}], "formation_energy_with_fermi_level_at_valence_band_top_eV": {"+3": 3.18, "+2": 2.66, "+1": 2.73, "0": 3.41, "-1": 5.96, "-2": 10.68, "-3": 16.56}, "formation_energy_with_fermi_level_in_mid_gap_eV": 3.34, "growth_for_these_energies": {"favours_the_defect": "most", "chemical_potentials_from_elements_at_0_K_eV": {"Ni": -0.66, "Al": -2.23}, "in_equilibrium_with": ["N₂ gas at 1000 K and 1 bar", "solid Ni₂Ga₃ from the Materials Project", "solid GaN from the Materials Project", "solid AlN from the Materials Project"]}, "unpaired_electrons": {"+2": 1, "+1": 2, "0": 3, "-1": 2, "-2": 1}, "capture_of_a_carrier": {"charge_before": 0, "captures": "electron", "zero_phonon_line_eV": 2.68, "relaxation_energy_eV": 0.59, "mean_phonon_energy_meV": 86, "huang_rhys_factor": 6.8, "classical_barrier_to_nonradiative_capture_eV": 1.86, "emission_peak_if_radiative_eV": 2.09, "emission_width_at_300_K_eV": 0.55}}, "bader_charges": {"method": "Bader's partition of r²SCAN's density in our DFT code, on VASP's structures and spins, in units of e. They are usually much smaller than formal charges.", "by_the_cell's_charge": {"+2": {"guest": 1.21, "atom_that_it_replaces": 2.5, "nearest_neighbours": [{"element": "N", "count": 4, "mean_charge": -1.85, "in_the_perfect_crystal": -2.45}]}, "+1": {"guest": 1.2, "atom_that_it_replaces": 2.5, "nearest_neighbours": [{"element": "N", "count": 4, "mean_charge": -1.99, "in_the_perfect_crystal": -2.45}]}, "0": {"guest": 1.19, "atom_that_it_replaces": 2.5, "nearest_neighbours": [{"element": "N", "count": 4, "mean_charge": -2.13, "in_the_perfect_crystal": -2.45}]}, "−1": {"guest": 1.02, "atom_that_it_replaces": 2.5, "nearest_neighbours": [{"element": "N", "count": 4, "mean_charge": -2.27, "in_the_perfect_crystal": -2.45}]}, "−2": {"guest": 0.54, "atom_that_it_replaces": 2.5, "nearest_neighbours": [{"element": "N", "count": 4, "mean_charge": -2.33, "in_the_perfect_crystal": -2.45}]}}}, "second_code": {"method": "Our DFT code repeated the stable states in r²SCAN as single points on VASP's structures and spins, with its own PAW files and its own energies of the elements. It then searched each for a lower electronic state, with the spin free and the atoms held. The structures, the band edges, any change in a larger supercell and any hydrogen-like estimate are taken from the first calculation, so those aren't checked.", "levels_above_valence_band": {"(+2/+1)": {"VASP_eV": 0.07, "dft_eV": 0.09, "difference_as_percent_of_the_gap": 0.2}, "(+1/0)": {"VASP_eV": 0.68, "dft_eV": 0.68, "difference_as_percent_of_the_gap": 0.0}, "(0/−1)": {"VASP_eV": 2.54, "dft_eV": 2.55, "difference_as_percent_of_the_gap": 0.1}, "(−1/−2)": {"VASP_eV": 4.72, "dft_eV": 4.76, "difference_as_percent_of_the_gap": 0.7}}, "formation_energy_from_the_elements_in_mid_gap": {"VASP_eV": 5.0, "dft_eV": 4.91, "difference_as_percent": -2.0}, "search_by_charge": {"+2": "It found no state more than 0.05 eV lower.", "+1": "It found no state more than 0.05 eV lower.", "0": "It found no state more than 0.05 eV lower.", "−1": "It found no state more than 0.05 eV lower.", "−2": "It found no state more than 0.05 eV lower."}}}, "HSE06": {"method": {"name": "HSE06 supercell at one k-point, with the atoms relaxed from where r²SCAN left them after a search in PBEsol, and corrected for its size, with r²SCAN's changes of energy in a larger supercell of 128 atoms", "program": "Our DFT code, after the semilocal runs in VASP 6.6.1, with our own scripts for the search, the relaxations and the size correction", "known_error": "As it's run here, against 45 measured levels of 3d metals on a site (19 in Si or Ge), this method was 0.18 eV off on average, or 16% of the gap (101% at worst), where guessing mid-gap is 24% off. Any that it didn't find in the gap (7) count as at its edge. That missed our pass mark, since it often mistook the change from one guest to another. As it's run here, 30 levels of 3d metals were 0.18 eV from measured ones on average, or 21% of their mean depth. Any that it didn't find in the gap (5) count as at its edge. The tests of the method as it's run here weren't blind: the calculation, and our rules for which values count, were refined after results on those cases had been seen, though nothing was fitted to them."}, "values": {"host_band_gap_eV": 5.23, "stable_charges": [1, 0, -1, -2], "transition_levels": [{"charges": "+1/0", "above_valence_band_eV": 0.12, "below_conduction_band_eV": 5.11}, {"charges": "0/-1", "above_valence_band_eV": 2.09, "below_conduction_band_eV": 3.14}, {"charges": "-1/-2", "above_valence_band_eV": 4.69, "below_conduction_band_eV": 0.54}], "capture_of_a_carrier": {"charge_before": 0, "captures": "electron", "zero_phonon_line_eV": 3.14, "relaxation_energy_eV": 0.66, "mean_phonon_energy_meV": 87, "huang_rhys_factor": 7.5, "classical_barrier_to_nonradiative_capture_eV": 2.35, "emission_peak_if_radiative_eV": 2.48, "emission_width_at_300_K_eV": 0.58}}}, "DD-RSH-CAM": {"method": {"name": "DD-RSH-CAM supercell at one k-point, with the atoms relaxed from where r²SCAN left them after a search in PBEsol, and corrected for its size, with r²SCAN's changes of energy in a larger supercell of 128 atoms", "program": "Our DFT code, after the semilocal runs in VASP 6.6.1, with our own scripts for the search, the relaxations and the size correction", "known_error": "As it's run here, against 42 measured levels of 3d metals on a site (19 in Si or Ge), this method was 0.23 eV off on average, or 19% of the gap (89% at worst), where guessing mid-gap is 24% off. Any that it didn't find in the gap (7) count as at its edge. That missed our pass mark, since it often mistook the change from one guest to another. It gave no value for 3 more. As it's run here, 27 levels of 3d metals were 0.44 eV from measured ones on average, or 51% of their mean depth. We count that as a miss. Any that it didn't find in the gap (7) count as at its edge. It gave no value for 3 more, which may be the harder ones. The tests of the method as it's run here weren't blind: the calculation, and our rules for which values count, were refined after results on those cases had been seen, though nothing was fitted to them."}, "values": {"host_band_gap_eV": 5.99, "stable_charges": [1, 0, -1], "transition_levels": [{"charges": "+1/0", "above_valence_band_eV": 0.35, "below_conduction_band_eV": 5.64}, {"charges": "0/-1", "above_valence_band_eV": 2.2, "below_conduction_band_eV": 3.79}], "capture_of_a_carrier": {"charge_before": 0, "captures": "electron", "zero_phonon_line_eV": 3.79, "relaxation_energy_eV": 0.83, "mean_phonon_energy_meV": 89, "huang_rhys_factor": 9.4, "classical_barrier_to_nonradiative_capture_eV": 2.62, "emission_peak_if_radiative_eV": 2.95, "emission_width_at_300_K_eV": 0.66}}}}, "agreement": "The functionals r²SCAN, HSE06 and DD-RSH-CAM agree that this defect can turn positive (a donor level) or negative (an acceptor level), but not on its charges: in r²SCAN it is stable at a charge of +2, +1, 0, −1 and −2; in HSE06 at +1, 0, −1 and −2; in DD-RSH-CAM at +1, 0 and −1. A level counts here however deep it is, and needn't dope the crystal. Of the levels that can be compared, (0/−1) differs most: r²SCAN, HSE06 and DD-RSH-CAM put it 49%, 40% and 37% of the way up their gaps, and differ by 12% of the gap. These results aren't independent: the hybrids start from r²SCAN's structures and spins, or from each other's, and try no other charge, and r²SCAN takes HSE06's band edges.", "formation_energy_from_the_elements_in_mid_gap": {"about": "The guest comes from its element at 0 K, and any atom that it replaces returns to its own, so no compound limits their chemical potentials. The Fermi level is in the middle of HSE06's gap, and each method has its own lowest charge there. The elements have r²SCAN's structures and magnetic orders in each method, but for weak moments and moves worth under 0.05 eV, and any change that r²SCAN found in a larger supercell is added in each. Unless it's noted otherwise, the r²SCAN and rev-vdW-DF2 values are VASP's, shifted by our DFT code's difference from it on single points in r²SCAN. The HSE06 value comes from the same code and supercells as its levels, with no dispersion forces. The rev-vdW-DF2 value comes from single points in VASP on r²SCAN's structures and spins, at each charge within 0.5 eV of the lowest in r²SCAN. HSE06's and rev-vdW-DF2's formation energies haven't been checked against measurements. The charge in mid-gap is −1 in r²SCAN, −1 in HSE06, 0 in rev-vdW-DF2. HSE06's value rests on elemental Ni, and a hybrid is poorly suited to a magnetic metal.", "r²SCAN": {"program": "VASP, shifted towards our DFT code", "charge": -1, "energy_eV": 4.91}, "HSE06": {"program": "our DFT code", "charge": -1, "energy_eV": 4.05, "by_charge_with_fermi_level_at_valence_band_top_eV": {"+1": 4.45, "0": 4.57, "−1": 6.67, "−2": 11.36}}, "rev-vdW-DF2": {"program": "VASP, shifted towards our DFT code", "charge": 0, "energy_eV": 5.28}, "agreement": {"on_the_sign": "they agree", "spread_eV": 1.23, "spread_as_percent_of_the_mean_size": 26}}, "explaining_quantities": {"about": "These are for the first supercell, and the charges that came out stable, except those whose energy is only an estimate. Each functional relaxes from the last one's structure, and stops once it's predicted to gain under 8 meV more (16 in r²SCAN, after its first step), so distances may be a few hundredths of an Å off its own minimum, or still the last one's. One k-point can split bonds that should be equal, by as much as 6% for a soft centre in a narrow gap, and so a splitting of that size doesn't show a real distortion. A guest's move off its site may be false too. Orbitals are Kohn–Sham ones at the supercell's one k-point, which misses the band edges, and count from that functional's own valence-band top with no correction for the cell's charge, so they aren't transition levels. The nearest atoms needn't all be bonded.", "host_band_edges_on_r²SCAN's_structure_with_the_mean_potentials_aligned": {"r²SCAN": {"valence_band_top_eV": 0.0, "conduction_band_bottom_eV": 4.48}, "HSE06": {"valence_band_top_eV": -0.63, "conduction_band_bottom_eV": 4.59}}, "host_static_permittivity_in_r²SCAN_principal_values": [8.0, 8.0, 9.3], "r²SCAN": {"moments_and_shares": "within VASP's atomic spheres", "nearest_atoms_of_the_replaced_atom_Å": {"N": [1.89, 1.89, 1.89, 1.91]}, "by_charge": {"+2": {"nearest_atoms_Å": {"N": [1.85, 1.87, 1.87, 1.87]}, "guest_off_its_site_Å": 0.02, "largest_move_of_a_host_atom_Å": 0.06, "the_cell's_moment_μB": 1, "moment_on_the_guest_μB": 0.77, "highest_filled_orbital": {"eV": -0.23, "percent_on_the_guest": 29}, "lowest_empty_orbital": {"eV": 0.17, "percent_on_the_guest": 39}}, "+1": {"nearest_atoms_Å": {"N": [1.89, 1.9, 1.92, 1.92]}, "guest_off_its_site_Å": 0.01, "largest_move_of_a_host_atom_Å": 0.05, "the_cell's_moment_μB": 2, "moment_on_the_guest_μB": 1.35, "highest_filled_orbital": {"eV": 0.02, "percent_on_the_guest": 30}, "lowest_empty_orbital": {"eV": 0.36, "percent_on_the_guest": 34}}, "0": {"nearest_atoms_Å": {"N": [1.94, 1.95, 1.95, 1.96]}, "guest_off_its_site_Å": 0.01, "largest_move_of_a_host_atom_Å": 0.06, "the_cell's_moment_μB": 3, "moment_on_the_guest_μB": 1.79, "highest_filled_orbital": {"eV": 0.26, "percent_on_the_guest": 28}, "lowest_empty_orbital": {"eV": 1.87, "percent_on_the_guest": 72}}, "-1": {"nearest_atoms_Å": {"N": [2.0, 2.01, 2.02, 2.03]}, "guest_off_its_site_Å": 0.04, "largest_move_of_a_host_atom_Å": 0.14, "the_cell's_moment_μB": 2, "moment_on_the_guest_μB": 1.57, "highest_filled_orbital": {"eV": 1.64, "percent_on_the_guest": 71}, "lowest_empty_orbital": {"eV": 3.16, "percent_on_the_guest": 86}}, "-2": {"nearest_atoms_Å": {"N": [2.0, 2.01, 2.03, 2.33]}, "guest_off_its_site_Å": 0.29, "largest_move_of_a_host_atom_Å": 0.22, "the_cell's_moment_μB": 1, "moment_on_the_guest_μB": 0.94, "highest_filled_orbital": {"eV": 3.36, "percent_on_the_guest": 87}, "lowest_empty_orbital": {"eV": 4.49, "percent_on_the_guest": 90}}}}, "HSE06": {"moments_and_shares": "Hirshfeld's and Voronoi's, in our DFT code", "nearest_atoms_of_the_replaced_atom_Å": {"N": [1.89, 1.89, 1.89, 1.91]}, "by_charge": {"+1": {"nearest_atoms_Å": {"N": [1.88, 1.9, 1.9, 1.92]}, "guest_off_its_site_Å": 0.03, "largest_move_of_a_host_atom_Å": 0.05, "the_cell's_moment_μB": 2, "moment_on_the_guest_μB": 1.67, "highest_filled_orbital": {"eV": -0.22, "percent_on_the_guest": 5}, "lowest_empty_orbital": {"eV": 0.82, "percent_on_the_guest": 17}}, "0": {"nearest_atoms_Å": {"N": [1.93, 1.93, 1.93, 1.95]}, "guest_off_its_site_Å": 0.0, "largest_move_of_a_host_atom_Å": 0.04, "the_cell's_moment_μB": 3, "moment_on_the_guest_μB": 1.97, "highest_filled_orbital": {"eV": 0.03, "percent_on_the_guest": 7}, "lowest_empty_orbital": {"eV": 3.02, "percent_on_the_guest": 61}}, "-1": {"nearest_atoms_Å": {"N": [2.01, 2.02, 2.02, 2.03]}, "guest_off_its_site_Å": 0.04, "largest_move_of_a_host_atom_Å": 0.15, "the_cell's_moment_μB": 2, "moment_on_the_guest_μB": 1.68, "highest_filled_orbital": {"eV": 1.0, "percent_on_the_guest": 41}, "lowest_empty_orbital": {"eV": 4.76, "percent_on_the_guest": 73}}, "-2": {"nearest_atoms_Å": {"N": [2.01, 2.02, 2.05, 2.33]}, "guest_off_its_site_Å": 0.28, "largest_move_of_a_host_atom_Å": 0.22, "the_cell's_moment_μB": 1, "moment_on_the_guest_μB": 0.95, "highest_filled_orbital": {"eV": 2.91, "percent_on_the_guest": 72}, "lowest_empty_orbital": {"eV": 6.3, "percent_on_the_guest": 1}}}}, "DD-RSH-CAM": {"moments_and_shares": "Hirshfeld's and Voronoi's, in our DFT code", "nearest_atoms_of_the_replaced_atom_Å": {"N": [1.89, 1.89, 1.89, 1.91]}, "by_charge": {"+1": {"nearest_atoms_Å": {"N": [1.88, 1.89, 1.89, 2.08]}, "guest_off_its_site_Å": 0.09, "largest_move_of_a_host_atom_Å": 0.09, "the_cell's_moment_μB": 2, "moment_on_the_guest_μB": 2.19, "highest_filled_orbital": {"eV": -0.25, "percent_on_the_guest": 0}, "lowest_empty_orbital": {"eV": 1.8, "percent_on_the_guest": 8}}, "0": {"nearest_atoms_Å": {"N": [1.92, 1.93, 1.93, 1.95]}, "guest_off_its_site_Å": 0.0, "largest_move_of_a_host_atom_Å": 0.04, "the_cell's_moment_μB": 3, "moment_on_the_guest_μB": 2.3, "highest_filled_orbital": {"eV": -0.08, "percent_on_the_guest": 2}, "lowest_empty_orbital": {"eV": 4.83, "percent_on_the_guest": 66}}, "-1": {"nearest_atoms_Å": {"N": [2.03, 2.04, 2.04, 2.06]}, "guest_off_its_site_Å": 0.03, "largest_move_of_a_host_atom_Å": 0.17, "the_cell's_moment_μB": 2, "moment_on_the_guest_μB": 1.84, "highest_filled_orbital": {"eV": 0.45, "percent_on_the_guest": 19}, "lowest_empty_orbital": {"eV": 7.09, "percent_on_the_guest": 1}}}}}, "structure": {"host": {"relaxed_in": "r²SCAN", "relaxed_by": "our DFT code", "cell": {"a": 10.019, "b": 6.231, "c": 7.364, "beta": 132.87}, "sites": [["Ga", "2a", 0, 0, 0], ["Al", "2a", 0.0854, 0, 0.6667], ["Al", "2a", 0.5012, 0, 0.0005], ["Al", "2a", 0.5827, 0, 0.666], ["Al", "4b", 0.2511, 0.2502, 0.5008], ["Al", "4b", 0.3348, 0.2494, 0.1681], ["N", "2a", 0.3109, 0, 0.0007], ["N", "2a", 0.3929, 0, 0.6667], ["N", "2a", 0.8052, 0, 1], ["N", "2a", 0.8928, 0, 0.6602], ["N", "4b", 0.0613, 0.2506, 0.5008], ["N", "4b", 0.1471, 0.2548, 0.1709]], "starting_structure": "an ordered model of a disordered alloy, made by putting other elements into a structure from the Materials Project or the Crystallography Open Database and relaxing it with the learned potential PET-OMat"}, "defect_in_r²SCAN": {"supercell_vectors_Å": [[-5.009, -6.231, -5.396], [5.009, -6.231, 5.396], [-5.01, -6.231, 5.398]], "the_16_nearest_atoms_from_the_guest_by_charge_Å": {"+2": [["N", 0.51, 0.0, 1.78], ["N", -1.87, 0.0, 0.01], ["N", 0.6, -1.51, -0.92], ["N", 0.6, 1.51, -0.92], ["Ga", 2.53, 0.0, 1.77], ["Al", -2.49, 0.0, 1.85], ["Al", -2.49, 1.6, -0.93], ["Al", -2.49, -1.6, -0.93], ["Al", 2.56, -1.54, -0.91], ["Al", 2.56, 1.54, -0.91], ["Al", -0.01, 3.14, 0.02], ["Al", -0.01, -3.14, 0.02], ["N", 3.15, 0.0, -0.04], ["Al", -0.02, 1.53, -2.76], ["Al", -0.02, 1.6, 2.71], ["Al", -0.02, -1.61, 2.71]], "+1": [["N", 0.52, 0.0, 1.82], ["N", -1.9, 0.0, 0.01], ["N", 0.6, -1.58, -0.91], ["N", 0.6, 1.58, -0.91], ["Al", -2.48, 1.6, -0.91], ["Al", -2.48, -1.6, -0.91], ["Ga", 2.52, 0.0, 1.78], ["Al", -2.49, 0.0, 1.85], ["Al", 2.53, -1.55, -0.9], ["Al", 2.53, 1.55, -0.9], ["Al", 0.0, 1.55, -2.72], ["Al", 0.0, -1.55, -2.72], ["Al", 0.01, 3.14, 0.02], ["Al", 0.01, -3.14, 0.02], ["N", 3.14, 0.0, -0.04], ["Al", -0.01, -1.59, 2.72]], "0": [["N", 0.58, 0.0, 1.85], ["N", 0.64, -1.6, -0.91], ["N", 0.64, 1.6, -0.91], ["N", -1.96, 0.0, 0.01], ["Al", -2.49, 1.57, -0.89], ["Al", -2.49, -1.57, -0.89], ["Al", -2.48, 0.0, 1.82], ["Ga", 2.52, 0.0, 1.8], ["Al", 2.53, -1.55, -0.89], ["Al", 2.53, 1.55, -0.89], ["Al", 0.01, 1.55, -2.7], ["Al", 0.01, -1.55, -2.7], ["Al", 0.03, -3.12, 0.01], ["Al", 0.03, 3.12, 0.01], ["Al", 0.01, -1.57, 2.72], ["Al", 0.01, 1.57, 2.72]], "-1": [["N", 0.56, 0.05, 1.92], ["N", 0.63, -1.63, -0.99], ["N", 0.62, 1.67, -0.96], ["N", -2.03, 0.03, -0.01], ["Ga", 2.48, 0.04, 1.79], ["Al", 2.49, -1.53, -0.92], ["Al", -2.51, 0.04, 1.78], ["Al", -2.51, -1.52, -0.91], ["Al", 0.01, -3.08, -0.03], ["Al", 2.48, 1.59, -0.92], ["Al", -2.51, 1.58, -0.91], ["Al", -0.01, -1.52, 2.71], ["Al", -0.01, -1.53, -2.71], ["N", 3.12, 0.03, -0.05], ["Al", -0.01, 1.59, -2.7], ["Al", 0.01, 3.14, -0.02]], "-2": [["N", 0.8, -1.45, -1.12], ["N", 0.7, 0.28, 1.86], ["N", -2.01, 0.26, -0.08], ["N", 0.77, 1.93, -1.06], ["Al", 0.12, -2.8, -0.09], ["Al", 0.11, -1.29, 2.57], ["Al", -2.39, -1.29, -0.98], ["Al", -2.39, 0.26, 1.71], ["Al", 0.12, -1.3, -2.8], ["Al", 2.62, -1.3, -1.01], ["Ga", 2.59, 0.26, 1.7], ["Al", -2.38, 1.81, -0.98], ["Al", 0.11, 1.82, 2.61], ["N", 3.27, 0.25, -0.14], ["Al", 0.13, 1.81, -2.76], ["Al", 2.59, 1.81, -0.99]]}}}, "notes": {"on all the methods": ["Charges from +3 to −3 were calculated, in a supercell of 64 atoms whose images lie 9.6 Å apart. There, at one mean-value k-point, away from Γ, VASP relaxed 177 defect structures with PBEsol, and then, with r²SCAN, the best at each charge that the defect held. A relaxation stops, often at its first step in the second functional, once it is predicted to gain under 4 meV more in the first or 8 meV in the second (16 after its first step), and that gain is counted. One that runs out of steps may have up to 50 meV left. The size correction (after Kumagai and Oba) uses a static permittivity of 8.0 to 9.3 by axis. Of the structures in PBEsol, 20 began from random distortions on the reported site, at charges of +2, +1, 0, −1 and −2. Where PBEsol left other forms near the best there, the lowest few were relaxed in r²SCAN too. Last, six in PBEsol began from the best structure of a nearby charge. That stage found no clearly lower state that is counted. Since the first supercell's size can decide between close structures, two more of them, at a charge of −2, were relaxed in r²SCAN in a larger one too. No clearly lower state came of that. Each of three sites of Al had its own search through the charges. The numbers here are for the site Al3, on which the defect costs least in r²SCAN, to within 0.05 eV, at a charge of 0. Of the five sites that Al has, only three were calculated.", "The levels on the other sites are only for information, and are from r²SCAN's energies in the first supercell, counted from HSE06's valence-band top. On Al5 it costs 0.02 eV more in mid-gap, and has (+2/+1) at 0.07 eV; (+1/0) at 0.74 eV; (0/−1) at 2.58 eV; (−1/−2) at 4.70 eV. On Al4 it costs 0.04 eV more in mid-gap, and has (+2/+1) at 0.15 eV; (+1/0) at 0.71 eV; (0/−1) at 2.62 eV; (−1/−2) at 4.74 eV.", "Only the nearest neighbours are listed, so longer bonds may be left out.", "An element's sites are numbered in the order in which the structure lists them.", "Every value leaves out spin–orbit coupling, which in r²SCAN hardly changes the host's gap.", "The host was relaxed with its symmetry kept. On a coarser k-mesh that both codes took, VASP's gap with the supercell's PAW files differs from our DFT code's in HSE06 by −0.008 eV (−0.2%), and in DD-RSH-CAM by −0.045 eV (−0.7%). The conduction-band bottom is set by our DFT code's gap, so depths below it from VASP's cells would change by as much against VASP's own.", "DD-RSH-CAM's share of exact exchange comes from the electronic permittivity in r²SCAN, and wasn't made self-consistent. Fitted to the screening in the random-phase approximation on r²SCAN's bands, its inverse range is 1.44 Å⁻¹.", "The search can still miss a lower structure. In 91 settled defects of a random sample, twelve further random starting structures at each charge that they held lowered the least energy at some Fermi level by over 0.1 eV in 11, in r²SCAN's first supercell. The median of those falls was 0.4 eV (17% of the gap), and the largest 1.9 eV. Counting unstable charges too, 27 of 424 states fell by over 0.1 eV. This record's values include no such further random structures.", "To scale any error here, 0.1 eV is 1.9% of this crystal's gap in HSE06. The tests and other runs of ours that the methods' notes cite mostly used earlier builds of the programs."], "on r²SCAN": ["Aligned by the mean electrostatic potential, HSE06's valence-band top lies 0.63 eV below r²SCAN's, and its conduction-band bottom 0.11 eV above r²SCAN's, whose gap is 4.48 eV with the supercell's settings. Unless it is said below, a deep level stays put while those edges move, so its depth changes by that edge's shift.", "With r²SCAN, VASP also relaxed the states that are stable or nearly so in a larger supercell, of 128 atoms whose images lie 11.8 Å apart, and corrected them likewise. That changed their energies by +0.03 eV at +2, +0.04 eV at +1, +0.03 eV at 0, 0.00 eV at −1 and +0.03 eV at −2. The results include those changes, while the structures and the relaxation that follows a capture are the first cell's. Any other charge takes the change of the nearest one that was repeated. Counting from the valence-band top, the first cell alone gave (+2/+1) at 0.06 eV; (+1/0) at 0.70 eV; (0/−1) at 2.57 eV; (−1/−2) at 4.69 eV.", "At a charge of −1, with two unpaired electrons and 85% of the atoms' spin on one Ni, it has 4 N at 2.00 to 2.03 Å, where Al had 4 N at 1.89 Å. At a charge of −2, with one unpaired electron and 92% of the atoms' spin on one Ni, it has 4 N at 2.00 to 2.33 Å, where Al had 4 N at 1.89 Å, and lies 0.3 Å off the site. At a charge of 0, with three unpaired electrons and 69% of the atoms' spin on one Ni, it has 4 N at 1.95 Å, where Al had 4 N at 1.89 Å. At a charge of +1, with two unpaired electrons and 68% of the atoms' spin on one Ni, it has 4 N at 1.91 Å, where Al had 4 N at 1.89 Å. At a charge of +2, with one unpaired electron and 67% of the atoms' spin on one Ni, it has 4 N at 1.86 Å, where Al had 4 N at 1.89 Å.", "These energies put the crystal 2 meV per atom above its competing phases of other formulas, which is within the functional's error, so it is taken as level with them, which narrows the chemical potentials' range or fixes them.", "At a charge of 0 the defect can capture an electron from the conduction-band bottom, which frees 2.68 eV. The atoms then move, by 0.8 amu^½ Å in mass-weighted distance, and give 0.59 eV to phonons, so the emission peaks at 2.09 eV. Of that relaxation, 0.24 eV is the correction for the cell's size, mostly for the ions' polarisation beyond it. The motion and its forces are only those within the cell. By the forces that set off that motion, the phonons' mean energy is 86 meV, and so the Huang–Rhys factor is 6.8. That makes the band 0.53 eV wide at half its height in the cold, and 0.55 eV at 300 K. The two states' parabolas cross 1.9 eV up, which is the classical barrier to capture without light. Any error in HSE06's gap passes into these energies. Stiff modes rule the phonons' mean energy, so the Huang–Rhys factor is a lower bound. This isn't the light of a transition within Ni's own d or f shells, which wasn't calculated. In our tests of an earlier version of this method in GaN, emission peaks were 0.15 to 0.9 eV too low, or 4 to 26% of its gap.", "Where Ni has a partly filled d or f shell, its levels are less sure, since r²SCAN misplaces such a shell. That near the valence-band top, and at so high a charge, (+2/+1) may not lie in the gap at all, given the error of the correction for the cell's size.", "N₂ is taken as no richer than at 1000 K and 1 bar, and all else is at 0 K.", "At a charge of +3, where it isn't stable, the last carriers may be the band's own, which only so small a cell holds near the defect. The size correction reaches 2.5 eV in the first supercell, so the energy at a charge of +3 and −3 is less sure. The level (+2/+1) lies inside r²SCAN's own valence band, and would leave the gap if it moved with that edge to HSE06's. HSE06 often makes so wide a gap too narrow, by a few tenths of an eV or, in the widest, by over 2 eV, so levels may lie further from one edge or both than is given, and one just inside the true gap may be missed. The edges' error also passes into the formation energies of charged states, and of those with a shallow or localised carrier.", "The chemical potentials rest on energies at 0 K in r²SCAN, by our DFT code, of the elements, the host and any competing phases, each relaxed within its symmetry and searched for lower magnetic states in small cells. Those phases were picked from lists of known and predicted crystals by earlier calculations and learned potentials' estimates, so one may have been missed. Unmeasured cells that seem to be only the host with a little of the guest weren't counted."], "on HSE06": ["Our DFT code then relaxed the perfect cell and seven of the defect's structures in HSE06, on the same lattice. The perfect cell's atoms moved by up to 0.01 Å, which gained 0.01 eV, and the defect's structures were given the same moves beforehand. The valence-band top and the gap of 5.23 eV are HSE06's by our DFT code for the crystal's own cell, whose atoms were relaxed likewise, but on a k-mesh and with its symmetry kept. That hardly changed the gap.", "At each structure's end our DFT code searched for a lower electronic state, with the net spin free. The atoms were held in that search, so it can miss a state that is lower only once they have moved. For the states that count it found none more than 0.03 eV lower.", "With r²SCAN, VASP also relaxed the states that are stable or nearly so in a larger supercell, of 128 atoms whose images lie 11.8 Å apart, and corrected them likewise. That changed their energies by +0.03 eV at +2, +0.04 eV at +1, +0.03 eV at 0, 0.00 eV at −1 and +0.03 eV at −2. HSE06 wasn't run in that cell, and its energies at those charges are given the same changes. Any other charge takes the change of the nearest one that was repeated.", "As the Fermi level rises through the gap, the defect's charge goes from +1 to 0, then −1, then −2. (+1/0) lies 0.12 eV above the valence-band top and 5.11 eV below the conduction-band bottom. (0/−1) lies 2.09 eV above the valence-band top and 3.14 eV below the conduction-band bottom. (−1/−2) lies 4.69 eV above the valence-band top and 0.54 eV below the conduction-band bottom.", "Counting from the valence-band top, the study from r²SCAN's energies, in the same gap, has (+2/+1) at 0.07 eV; (+1/0) at 0.68 eV; (0/−1) at 2.55 eV; (−1/−2) at 4.72 eV.", "At a charge of −1, with two unpaired electrons and 84% of the atoms' spin on one Ni, it has 4 N at 2.01 to 2.03 Å, where Al had 4 N at 1.90 Å. At a charge of 0, with three unpaired electrons and 65% of the atoms' spin on one Ni, it has 4 N at 1.93 Å, where Al had 4 N at 1.90 Å. At a charge of −2, with one unpaired electron and 90% of the atoms' spin on one Ni, it has 4 N at 2.01 to 2.33 Å, where Al had 4 N at 1.90 Å, and lies 0.3 Å off the site. At a charge of +1, with two unpaired electrons and 65% of the atoms' spin on one Ni, it has 4 N at 1.88 to 1.92 Å, where Al had 4 N at 1.90 Å.", "The defect's own relaxation in HSE06 gained 0.09 eV at +3, 0.02 eV at +2, 0.02 eV at +1, 0.01 eV at 0, 0.01 eV at −1, 0.02 eV at −2 and 0.04 eV at −3.", "At a charge of 0 the defect can capture an electron from the conduction-band bottom, which frees 3.14 eV. The atoms then move, by 0.8 amu^½ Å in mass-weighted distance, and give 0.66 eV to phonons, so the emission peaks at 2.48 eV. Of that relaxation, 0.25 eV is the correction for the cell's size, mostly for the ions' polarisation beyond it. The motion and its forces are only those within the cell. By the forces that set off that motion, the phonons' mean energy is 87 meV, and so the Huang–Rhys factor is 7.5. That makes the band 0.56 eV wide at half its height in the cold, and 0.58 eV at 300 K. The two states' parabolas cross 2.3 eV up, which is the classical barrier to capture without light. Any error in HSE06's gap passes into these energies. Stiff modes rule the phonons' mean energy, so the Huang–Rhys factor is a lower bound. This isn't the light of a transition within Ni's own d or f shells, which wasn't calculated. This hybrid's light, as it's calculated here, wasn't checked against measurement.", "Where Ni has a partly filled d or f shell, its levels are less sure, since its starting structures and spins come from semilocal functionals, and a hybrid too can misplace such a shell.", "HSE06 often makes so wide a gap too narrow, by a few tenths of an eV or, in the widest, by over 2 eV, so levels may lie further from one edge or both than is given, and one just inside the true gap may be missed."], "on DD-RSH-CAM": ["Our DFT code then relaxed the perfect cell and seven of the defect's structures in DD-RSH-CAM, on the same lattice. The perfect cell's atoms moved by up to 0.01 Å, which gained 0.00 eV, and the defect's structures were given the same moves beforehand. The valence-band top and the gap of 5.99 eV are DD-RSH-CAM's by our DFT code for the crystal's own cell, whose atoms were relaxed likewise, but on a k-mesh and with its symmetry kept. That hardly changed the gap. DD-RSH-CAM's share of exact exchange falls from 100% at short range to 23% at long range, which is the inverse of the crystal's electronic permittivity, and is half way between at 0.3 Å.", "At each structure's end our DFT code searched for a lower electronic state, with the net spin free. The atoms were held in that search, so it can miss a state that is lower only once they have moved. At a charge of +3 the state that counts is that search's, with opposed moments and no net spin, and lies 2.09 eV below the state with no net spin from which the search began, which is part of its gain on relaxing. At a charge of −3 the state that counts is that search's, with opposed moments and no net spin, and lies 0.43 eV below the state with no net spin from which the search began, which is part of its gain on relaxing.", "With r²SCAN, VASP also relaxed the states that are stable or nearly so in a larger supercell, of 128 atoms whose images lie 11.8 Å apart, and corrected them likewise. That changed their energies by +0.03 eV at +2, +0.04 eV at +1, +0.03 eV at 0, 0.00 eV at −1 and +0.03 eV at −2. DD-RSH-CAM wasn't run in that cell, and its energies at those charges are given the same changes. Any other charge takes the change of the nearest one that was repeated.", "As the Fermi level rises through the gap, the defect's charge goes from +1 to 0, then −1. (+1/0) lies 0.35 eV above the valence-band top and 5.64 eV below the conduction-band bottom. (0/−1) lies 2.20 eV above the valence-band top and 3.79 eV below the conduction-band bottom.", "Counting from the valence-band top, the study from r²SCAN's energies, in HSE06's gap of 5.2 eV, has (+2/+1) at 0.07 eV; (+1/0) at 0.68 eV; (0/−1) at 2.55 eV; (−1/−2) at 4.72 eV. That puts (+2/+1) 5.15 eV, (+1/0) 4.55 eV, (0/−1) 2.68 eV and (−1/−2) 0.51 eV below HSE06's conduction-band bottom.", "At a charge of −1, with two unpaired electrons and 92% of the atoms' spin on one Ni, it has 4 N at 2.03 to 2.06 Å, where Al had 4 N at 1.90 Å. At a charge of 0, with three unpaired electrons and 76% of the atoms' spin on one Ni, it has 4 N at 1.93 Å, where Al had 4 N at 1.90 Å. At a charge of +1, with two unpaired electrons and 66% of the atoms' spin on one Ni, it has 4 N at 1.88 to 2.08 Å, where Al had 4 N at 1.90 Å.", "The defect's own relaxation in DD-RSH-CAM gained 2.25 eV at +3, 0.16 eV at +2, 0.14 eV at +1, 0.02 eV at 0, 0.03 eV at −1, 0.06 eV at −2 and 0.57 eV at −3.", "At a charge of 0 the defect can capture an electron from the conduction-band bottom, which frees 3.79 eV. The atoms then move, by 1.0 amu^½ Å in mass-weighted distance, and give 0.83 eV to phonons, so the emission peaks at 2.95 eV. Of that relaxation, 0.26 eV is the correction for the cell's size, mostly for the ions' polarisation beyond it. The motion and its forces are only those within the cell. By the forces that set off that motion, the phonons' mean energy is 89 meV, and so the Huang–Rhys factor is 9.4. That makes the band 0.64 eV wide at half its height in the cold, and 0.66 eV at 300 K. The two states' parabolas cross 2.6 eV up, which is the classical barrier to capture without light. Any error in DD-RSH-CAM's gap passes into these energies. Stiff modes rule the phonons' mean energy, so the Huang–Rhys factor is a lower bound. This isn't the light of a transition within Ni's own d or f shells, which wasn't calculated. This hybrid's light, as it's calculated here, wasn't checked against measurement.", "Where Ni has a partly filled d or f shell, its levels are less sure, since its starting structures and spins come from semilocal functionals, and a hybrid too can misplace such a shell.", "The search can miss holes that are trapped on separate anions, and the hybrid was given a further start for them only where its notes say so, on one choice of atoms. So a state with several holes may lie lower than any here, by some tenths of an eV or more, which would move or add levels on the valence band's side."]}, "run_times": ["HSE06 single point, with a search for lower states, in our DFT code, 2 runs (64 atoms): 99 to 1,273 s each on 8 vCPUs (AMD EPYC, Intel Xeon).", "HSE06 relaxation, with a search for lower states, in our DFT code, 8 runs (64 atoms): 53 to 2,272 s each on 8 vCPUs (AMD EPYC, Intel Xeon).", "HSE06 band edges of the host in our DFT code (16 atoms): 16 s on 16 vCPUs (AMD EPYC).", "HSE06 relaxation of the host's own cell in our DFT code (16 atoms): 155 s on 8 vCPUs (Intel Xeon).", "HSE06 band edges of the host in our DFT code (16 atoms): 84 s on 8 vCPUs (Intel Xeon).", "DD-RSH-CAM single point, with a search for lower states, in our DFT code, 2 runs (64 atoms): 124 to 1,321 s each on 8 vCPUs (AMD EPYC).", "DD-RSH-CAM relaxation, with a search for lower states, in our DFT code, 8 runs (64 atoms): 70 to 4,410 s each on 8 vCPUs (AMD EPYC, Intel Xeon).", "DD-RSH-CAM band edges of the host in our DFT code (16 atoms): 28 s on 16 vCPUs (AMD EPYC).", "DD-RSH-CAM relaxation of the host's own cell in our DFT code (16 atoms): 94 s on 8 vCPUs (AMD EPYC).", "DD-RSH-CAM band edges of the host in our DFT code (16 atoms): 79 s on 8 vCPUs (AMD EPYC).", "HSE06 single point of a reference in our DFT code, 2 runs (1 atoms): 12 to 205 s each on 8 vCPUs (AMD EPYC, Intel Xeon).", "r²SCAN single point, with a search for lower states, in our DFT code, 6 runs (64 atoms): 20 to 93 s each on 8 vCPUs (AMD EPYC).", "r²SCAN single point of a reference in our DFT code, 2 runs (1 atoms): 3 to 12 s each on 8 vCPUs (AMD EPYC, Intel Xeon)."]}